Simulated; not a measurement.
{"formula": "CaTa4O11", "space_group": "P6_322", "property": "relaxed structure and ground state", "method": {"name": "LDA", "program": "dft", "in_general": "The crystal is relaxed with density functional theory in a plane-wave PAW code, using LDA, the local density approximation, with spin. DFT starts from a learned potential's guess (PET-MAD or PET-OMat) where that lies near the starting structure, and from the starting structure too where the guess goes far. A few collinear magnetic orders are tried wherever a moment survives, and the relaxation keeps the starting symmetry unless such an order lowers it. All this is at 0 K, for perfectly ordered crystals, without zero-point energy, spin–orbit coupling, a Hubbard U or long-range dispersion forces.", "caveats": ["Its PAW files were made for PBE, and in tests two programs' LDA formation energies typically differed by 0.01 eV per atom, and by 0.02 in oxides."]}, "structure": {"cell": {"a": 6.15, "c": 12.226}, "sites": [["Ca", "2c", "1/3", "2/3", 0.25], ["Ta", "2d", "1/3", "2/3", 0.75], ["Ta", "6g", 0.6378, 0, 0], ["O", "4f", "1/3", "2/3", 0.0352], ["O", "6g", 0.2485, 0, 0], ["O", "12i", 0.0529, 0.4356, 0.6558]], "relaxed_in": "LDA", "starting_structure": "a measured one from the Crystallography Open Database", "before_relaxation": {"space_group": "P6_322", "cell": {"a": 6.217, "c": 12.271}, "sites": [["Ca", "2c", "1/3", "2/3", 0.25], ["Ta", "2d", "1/3", "2/3", 0.75], ["Ta", "6g", 0.6411, 0, 0], ["O", "4f", "1/3", "2/3", 0.038], ["O", "6g", 0.25, 0, 0], ["O", "12i", 0.059, 0.43, 0.656]]}}, "values": {"volume_Å3_per_atom": 12.51, "density_g_per_cm3": 7.79, "formation_energy_eV_per_atom": -3.299, "band_gap_eV": 3.62, "least_direct_gap_eV": 3.68, "magnetic_order": "none"}, "measured": ["Measured at an unlisted temperature: a = 6.217 Å and c = 12.271 Å (Isobe et al., Acta Crystallographica B 31, 908, 1975; COD 2106525). The relaxed volume is 2.5% smaller. In the measured cell, the relaxed fractional coordinates put every atom within 0.07 Å of its measured place."], "notes_on_the_results": {"notes": ["Relaxed CaTa₄O₁₁: space group P6_322, 32 atoms in the primitive cell, 12.51 Å³ per atom, 7.79 g/cm³", "Neighbours: Ca has 8 O (6 at 2.42 and 2 at 2.63 Å). Ta1 has 6 O at 1.97 Å [TaO₆ octahedron, angles 81 to 103°]. Ta2 has 7 O (6 at 1.95 to 2.01 and 1 at 2.39 Å) [TaO₇ pentagonal bipyramid]. O1 has 3 Ta at 2.01 Å and 1 Ca at 2.63 Å. O2 has 3 Ta (2 at 1.97 and 1 at 2.39 Å, the nearest two 156° apart). O3 has 2 Ta at 1.95 and 1.97 Å (136° apart) and 1 Ca at 2.42 Å. The shortest Ta–Ta distance is 3.41 Å and Ca–Ta 3.55 Å.", "Formation energy: −3.299 eV per atom, from fcc Ca (space group Fm-3m), bcc Ta (space group Im-3m) and O₂ molecules.", "Magnetism: no moments survive from a start with parallel spins.", "Band gap (LDA): 3.62 eV, indirect, from A to a point near k = (0.18, 0.18, 0.21). The least direct gap is 3.68 eV, at a point near k = (0, 0, 0.25). Here k is in the reciprocal axes of the conventional cell."]}, "run_times": {"this_calculation": ["The learned potential PET-MAD, first guess at the structure, which DFT may not use (32 atoms): 18 s on 4 vCPUs (AMD EPYC).", "LDA single point, 2 runs (32 atoms): 31 s (32 k-points, spin-polarised) and 35 s (108 k-points) on 4 vCPUs (AMD EPYC).", "LDA relaxation (32 atoms, 32 k-points, 6 steps): 32 s on 4 vCPUs (AMD EPYC).", "LDA single point with band energies, 2 runs (32 atoms, 32 k-points): 14 s (bands at 41 k-points) and 15 s (bands at 33 k-points) on 16 vCPUs (AMD EPYC).", "LDA single point with band energies (32 atoms, 32 k-points, bands at 12 k-points): 22 s on 4 vCPUs (AMD EPYC).", "Together these used 17 vCPU-minutes."]}}